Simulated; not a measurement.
{"material": "amorphous In₅₈Sn₄₂ oxide", "family": "amorphous oxide semiconductors", "design": {"base": "In", "second": "Sn", "second_percent": 42, "third": null, "third_percent": 0, "fourth": null, "fourth_percent": 0}, "nominal_atomic_percent": {"In": 21.4, "O": 63.1, "Sn": 15.5}, "method": "One cell of this glass, which learned potentials quenched from the melt and DFT then relaxed. One cell's values scatter about the glass's. Springs kept the hot anions from pairing. So fast a quench leaves more disorder than a real glass has, and the composition may really crystallise or unmix. VASP then calculated the cells in r²SCAN+rVV10 at one k-point, without spin. A cell counts as relaxed if no force is over 0.15 eV/Å. A learned potential proposes how the ions follow a strain or a field, and directions in which it slides are pinned. That can leave one cell's modulus a fifth too high. The moduli are Voigt's averages, an upper bound. Neighbours are counted within 1.32 times the cation's usual distance to its three nearest anions, and their means are over the cations. The mean bond length averages each kind of bond's median. The formation energy is from the elements' crystals and molecules, whose runs had their own cutoff and k-meshes, with no correction. The electrons' responses are plain r²SCAN's. ε∞ is from our DFT code, by perturbation theory on a 3×3×3 mesh, with the cells as VASP had relaxed them. The ions' part of κ is VASP's, with Born charges from a finite field at one k-point. The spectrum is VASP's, of independent electrons on a 3×3×3 mesh, with the empty bands raised by HSE06's shift. Tauc's line is fitted where α is 30,000 to 200,000 per cm, and no gap is given where it ends well below the cells' lowest transitions. The index is at 633 nm, from our DFT code's ε∞, with that spectrum's dispersion.", "check_against_measurements": {"summary": "Against measurements on dense films and bulk glasses of oxides and oxynitrides, this method's mean error, and its root-mean-square error in a change, were: density 1% low and 5% (45 cases); Young's modulus 18% low and 21% (29 cases); index 1% high and 3% (34 cases); dielectric constant κ 3% low and 37% (76 cases); Tauc gap 13% low and 23% (31 cases, and 1 with no value). Over amorphous materials of all sorts, they were 1% high and 2% for 50 bond lengths, and 1% high and 13% for 53 coordination numbers. No formation energy or thermal conductivity was compared. Those cases had ε∞ from VASP's finite field at one k-point, so the index and κ with our DFT code's ε∞ haven't been compared with measurements.", "properties": {"density": {"bar": "met", "least_change_taken_as_resolved": "12%"}, "Young's modulus": {"bar": "missed, with an error in a change of 21% (23% among films), against a bar of 11% and 64% for predicting no change", "least_change_taken_as_resolved": "26%"}, "refractive index": {"bar": "missed, with an error in a change of 4.1% among films, against a bar of 3.5% and 19% for predicting no change", "least_change_taken_as_resolved": "7%"}, "dielectric constant κ": {"bar": "missed, with an error in a change of 37% (45% among films), against a bar of 15% and 90% for predicting no change", "least_change_taken_as_resolved": "57%"}, "mean bond length": {"bar": "missed, with an error in a change of 2.7% among films, against a bar of 2% and 22% for predicting no change", "least_change_taken_as_resolved": "4%"}, "mean coordination number": {"bar": "missed, with an error in a change of 13% (15% among films), against a bar of 10% and 69% for predicting no change", "least_change_taken_as_resolved": "17%"}}}, "atoms_in_the_cell": {"In": 22, "O": 65, "Sn": 16}, "density_g_per_cm3": 6.852, "youngs_modulus_gpa": 120.313, "mean_coordination": 5.816, "mean_bond_length_angstrom": 2.125, "formation_energy_ev_per_atom": -1.775, "static_dielectric_constant": 17.327, "refractive_index": 2.193, "bulk_modulus_gpa": 119.881, "shear_modulus_gpa": 45.138, "electronic_dielectric_constant": 4.52, "hse06_gap_between_levels_at_gamma_ev": 1.708, "failures": [], "structure_from_the_learned_potential": {"cubic_cell_side_angstrom": 11.001, "positions_angstrom": {"In": [[4.117, 1.657, 2.904], [0.317, 6.558, 3.312], [5.965, 6.355, 0.841], [0.634, 5.405, 10.268], [1.773, 2.736, 8.752], [4.231, 5.053, 8.903], [9.332, 2.468, 10.239], [10.179, 1.248, 7.253], [10.594, 8.44, 8.822], [7.784, 3.882, 6.945], [2.488, 10.663, 7.792], [7.914, 9.279, 6.786], [0.999, 2.902, 1.744], [4.122, 7.556, 3.079], [3.2, 5.121, 1.077], [6.19, 2.932, 0.451], [1.09, 1.495, 4.686], [6.267, 10.194, 2.471], [4.275, 0.094, 10.435], [0.659, 0.101, 10.427], [7.912, 6.135, 9.329], [7.469, 9.11, 10.255]], "O": [[7.63, 5.648, 2.657], [2.357, 6.024, 2.99], [1.275, 1.342, 6.849], [6.829, 0.007, 6.683], [6.612, 6.226, 4.988], [10.9, 1.704, 9.186], [3.157, 9.32, 6.331], [3.656, 6.632, 7.585], [5.924, 8.528, 6.937], [4.937, 0.435, 1.375], [10.024, 1.568, 4.105], [2.715, 6.045, 10.119], [0.026, 5.354, 1.573], [7.342, 4.789, 0.092], [7.92, 9.633, 1.172], [3.534, 9.357, 9.375], [10.0, 9.756, 10.569], [10.081, 5.494, 4.821], [6.221, 10.518, 9.515], [9.213, 3.379, 2.301], [1.736, 3.669, 10.943], [10.07, 10.253, 2.72], [0.739, 7.943, 4.85], [6.366, 7.337, 10.086], [9.985, 3.262, 6.347], [4.765, 0.909, 4.774], [6.115, 2.69, 7.077], [3.486, 3.447, 7.791], [6.193, 5.419, 7.865], [7.691, 3.663, 4.849], [5.811, 2.943, 2.5], [9.74, 10.416, 6.368], [0.735, 3.547, 3.767], [0.672, 10.101, 8.511], [7.475, 0.634, 3.252], [8.994, 7.036, 0.183], [7.94, 1.702, 0.499], [5.337, 1.97, 9.82], [2.505, 0.967, 9.619], [8.311, 2.022, 8.345], [6.188, 9.247, 4.403], [4.939, 5.588, 2.555], [1.112, 10.442, 4.482], [4.674, 4.23, 5.068], [3.825, 7.38, 0.977], [2.811, 2.585, 4.981], [1.708, 5.435, 5.752], [6.19, 7.957, 2.284], [10.654, 1.453, 0.917], [4.367, 0.607, 7.34], [0.737, 4.498, 8.357], [3.63, 9.539, 3.187], [0.659, 7.541, 10.367], [8.537, 8.302, 8.548], [3.042, 3.492, 2.426], [4.833, 4.595, 10.871], [8.757, 8.32, 5.174], [9.733, 4.482, 10.372], [2.031, 1.058, 2.594], [0.75, 8.338, 2.048], [9.39, 7.567, 2.872], [0.514, 7.149, 7.401], [2.129, 9.996, 0.54], [8.971, 5.443, 7.669], [3.888, 7.01, 5.061]], "Sn": [[4.348, 2.424, 6.235], [1.822, 10.009, 2.576], [9.816, 8.708, 1.271], [6.413, 1.12, 8.323], [9.048, 1.116, 2.25], [7.55, 7.515, 3.743], [10.846, 5.267, 6.752], [2.598, 8.108, 10.586], [5.333, 6.697, 6.48], [6.225, 4.495, 3.717], [5.069, 10.155, 5.835], [9.661, 3.565, 4.283], [2.235, 7.431, 6.229], [2.69, 4.472, 4.258], [10.363, 9.48, 4.655], [9.039, 5.179, 1.21]]}}, "structure_relaxed_by_dft": {"cubic_cell_side_angstrom": 10.982, "positions_angstrom": {"In": [[4.111, 1.652, 2.896], [0.315, 6.55, 3.311], [5.949, 6.337, 0.833], [0.63, 5.406, 10.244], [1.767, 2.729, 8.737], [4.225, 5.039, 8.894], [9.31, 2.465, 10.23], [10.16, 1.248, 7.246], [10.568, 8.428, 8.806], [7.775, 3.866, 6.935], [2.481, 10.649, 7.769], [7.899, 9.251, 6.778], [0.989, 2.894, 1.737], [4.122, 7.551, 3.074], [3.183, 5.11, 1.078], [6.169, 2.918, 0.453], [1.088, 1.497, 4.681], [6.248, 10.175, 2.465], [4.269, 0.094, 10.406], [0.66, 0.107, 10.413], [7.887, 6.128, 9.293], [7.459, 9.088, 10.246]], "O": [[7.619, 5.632, 2.651], [2.352, 6.023, 2.978], [1.277, 1.342, 6.838], [6.825, 0.003, 6.666], [6.606, 6.219, 4.978], [10.876, 1.704, 9.173], [3.149, 9.304, 6.307], [3.642, 6.615, 7.581], [5.911, 8.505, 6.931], [4.935, 0.443, 1.36], [10.0, 1.556, 4.098], [2.706, 6.04, 10.1], [0.031, 5.349, 1.562], [7.328, 4.774, 0.079], [7.916, 9.634, 1.179], [3.529, 9.336, 9.336], [9.973, 9.748, 10.544], [10.053, 5.49, 4.811], [6.213, 10.492, 9.498], [9.199, 3.375, 2.289], [1.728, 3.659, 10.915], [10.048, 10.225, 2.728], [0.735, 7.932, 4.857], [6.343, 7.326, 10.06], [9.972, 3.254, 6.337], [4.745, 0.902, 4.769], [6.106, 2.684, 7.06], [3.476, 3.444, 7.775], [6.188, 5.402, 7.852], [7.682, 3.655, 4.84], [5.8, 2.937, 2.502], [9.734, 10.385, 6.383], [0.729, 3.549, 3.755], [0.677, 10.08, 8.501], [7.45, 0.628, 3.269], [8.974, 7.033, 0.171], [7.914, 1.687, 0.504], [5.327, 1.967, 9.796], [2.503, 0.969, 9.608], [8.294, 2.008, 8.336], [6.167, 9.21, 4.391], [4.923, 5.579, 2.56], [1.127, 10.427, 4.48], [4.671, 4.231, 5.069], [3.833, 7.387, 0.971], [2.799, 2.59, 4.982], [1.701, 5.426, 5.737], [6.19, 7.943, 2.264], [10.633, 1.438, 0.921], [4.363, 0.606, 7.335], [0.734, 4.489, 8.34], [3.641, 9.542, 3.18], [0.649, 7.543, 10.365], [8.514, 8.272, 8.534], [3.037, 3.484, 2.424], [4.819, 4.582, 10.857], [8.745, 8.311, 5.153], [9.717, 4.48, 10.346], [2.023, 1.062, 2.584], [0.76, 8.329, 2.051], [9.371, 7.524, 2.842], [0.517, 7.135, 7.404], [2.138, 9.978, 0.54], [8.955, 5.445, 7.638], [3.879, 6.992, 5.05]], "Sn": [[4.339, 2.421, 6.227], [1.828, 10.0, 2.575], [9.809, 8.693, 1.265], [6.4, 1.113, 8.304], [9.015, 1.097, 2.248], [7.542, 7.501, 3.731], [10.826, 5.259, 6.738], [2.597, 8.098, 10.563], [5.324, 6.677, 6.471], [6.219, 4.486, 3.712], [5.061, 10.134, 5.825], [9.646, 3.559, 4.271], [2.233, 7.415, 6.227], [2.696, 4.474, 4.249], [10.357, 9.474, 4.664], [9.024, 5.179, 1.202]]}}, "run_times": ["r²SCAN response to a field in our DFT code, 4 runs (103 atoms): 29 to 44 s each on one H100."]}